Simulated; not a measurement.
{"formula": "SrLaIn", "space_group": "Pnma", "property": "electric field gradients and quadrupole couplings", "method": {"name": "r²SCAN", "program": "dft", "known_error": "In our tests on 74 crystals, 83 quadrupole couplings of various elements lay typically 10% from the measured ones, and within 25% four times in five, though small ones can be far off."}, "notes": ["The gradients are for atoms at rest. Vzz is the tensor's principal value of largest size. A coupling is the size of eQVzz/h, for the isotope's tabulated quadrupole moment Q (Stone, IAEA, INDC(NDS)-0833, 2021).", "Spin–orbit coupling is left out, which can move the gradients at and beside In. In our tests it moved some heavy elements' by next to nothing, and Bi's in Bi₂Se₃ by over half."], "caution": "Some of these results are doubtful; see the notes after them.", "values": {"sites": {"Sr": {"Vzz_1e21_V_per_m2": 0.87, "asymmetry": 0.09, "isotope": "87Sr", "quadrupole_coupling_size_MHz": 6.39, "highest_NQR_line_MHz": 1.06}, "La": {"Vzz_1e21_V_per_m2": -3.25, "asymmetry": 0.3, "isotope": "139La", "quadrupole_coupling_size_MHz": 16.2, "highest_NQR_line_MHz": 3.44}, "In": {"Vzz_1e21_V_per_m2": 2.83, "asymmetry": 0.16, "Vzz_axis": "at 69° to its shortest bond (to La)", "isotope": "115In", "quadrupole_coupling_size_MHz": 52.7, "highest_NQR_line_MHz": 8.77}}}, "structure": {"cell": {"a": 7.474, "b": 5.685, "c": 9.879}, "sites": [["Sr", "4c", 0.0048, 0.25, 0.2276], ["La", "4c", 0.2216, 0.25, 0.5831], ["In", "4c", 0.2553, 0.25, 0.9148]], "relaxed_in": "r²SCAN", "starting_structure": "a calculated one from the Open Quantum Materials Database"}, "ground_state": {"method": "r²SCAN", "program": "dft", "energy_above_hull_meV_per_atom": 0, "magnetic_order": "none"}, "notes_on_the_results": {"notes": ["By Löwdin's projections, In's p orbital along the axis of Vzz holds 0.84 electrons, and the two across it 0.86 each on average. These counts move charge from anions to cations, so they compare only between sites with like neighbours, and to about 0.03 electron. In our tests an imbalance of under 0.2 electron followed the gradient poorly.", "At Sr and La, a coarser mesh of k-points may change the gradient by up to a quarter, or by 0.04 × 10²¹ V/m² where it is small.", "The remaining notes are on the crystal's structure and ground state.", "The ground state's bands, in r²SCAN, touch or overlap only slightly, and that functional can close a real gap."]}, "run_times": {"this_property": ["r²SCAN single point with electric field gradients, 2 runs (12 atoms): 13 s (224 k-points) and 24 s (480 k-points) on 16 vCPUs (AMD EPYC).", "r²SCAN single point (12 atoms, 224 k-points): 37 s on 16 vCPUs (AMD EPYC).", "Together these used 20 vCPU-minutes."]}}